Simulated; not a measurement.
{"formula": "C32H36N8O2Tl2", "space_group": "P-1", "property": "refractive index and optical absorption", "method": {"name": "r²SCAN+rVV10 by independent particles, moved to HSE06's gap, without excitons, local fields, phonons or spin–orbit coupling", "program": "dft", "known_error": "In our tests on 54 crystals with direct gaps over 1.2 eV, it missed the refractive index measured below the gap by 3% on average, while Abbe numbers were about a quarter too high, and absorption near the edge was often only half the measured."}, "notes": ["Local fields would lower the index and the absorption most for light polarised perpendicular to its chains. If p, d or f levels of Tl form a band edge, spin–orbit coupling mixes them, which can brighten a weak or forbidden transition, though not one that parity forbids.", "Coordinates of k are in the reciprocal axes of the conventional cell.", "The remaining notes are on the crystal's structure and ground state.", "The gap in r²SCAN+rVV10 is typically 20 to 30% too narrow, by our tests."], "structure": {"cell": {"a": 7.513, "b": 9.593, "c": 11.273, "alpha": 108.42, "beta": 97.54, "gamma": 91.74}, "sites": [["Tl", "2i", 0.2405, 0.0822, 0.4046], ["C", "2i", 0.0016, 0.8092, 0.0178], ["C", "2i", 0.0414, 0.9242, 0.1318], ["C", "2i", 0.0853, 0.6786, 0.0008], ["C", "2i", 0.1025, 0.461, 0.3537], ["C", "2i", 0.1656, 0.9089, 0.2292], ["C", "2i", 0.2079, 0.6627, 0.0986], ["C", "2i", 0.2328, 0.2484, 0.6855], ["C", "2i", 0.2491, 0.7776, 0.2125], ["C", "2i", 0.281, 0.3591, 0.8012], ["C", "2i", 0.3016, 0.2572, 0.5791], ["C", "2i", 0.3518, 0.8633, 0.709], ["C", "2i", 0.3961, 0.4794, 0.8101], ["C", "2i", 0.4179, 0.377, 0.5884], ["C", "2i", 0.4452, 0.8579, 0.8317], ["C", "2i", 0.4643, 0.4887, 0.7037], ["C", "2i", 0.4581, 0.0064, 0.937], ["O", "2i", 0.1264, 0.3083, 0.296], ["N", "2i", 0.1431, 0.8598, 0.5596], ["N", "2i", 0.1748, 0.8337, 0.6699], ["N", "2i", 0.2953, 0.9019, 0.5323], ["N", "2i", 0.429, 0.9062, 0.6247], ["H", "2i", 0.0265, 0.9754, 0.8556], ["H", "2i", 0.04, 0.521, 0.643], ["H", "2i", 0.0121, 0.2549, 0.2968], ["H", "2i", 0.0539, 0.5894, 0.9119], ["H", "2i", 0.0952, 0.1799, 0.0584], ["H", "2i", 0.1537, 0.5246, 0.2987], ["H", "2i", 0.1753, 0.5024, 0.4504], ["H", "2i", 0.1416, 0.156, 0.6798], ["H", "2i", 0.2274, 0.3504, 0.8836], ["H", "2i", 0.2723, 0.5606, 0.087], ["H", "2i", 0.346, 0.7637, 0.2874], ["H", "2i", 0.3234, 0.0457, 0.9442], ["H", "2i", 0.3703, 0.776, 0.8585], ["H", "2i", 0.4334, 0.5656, 0.9004], ["H", "2i", 0.4193, 0.1782, 0.1793], ["H", "2i", 0.4752, 0.3831, 0.5064], ["H", "2i", 0.4438, 0.4188, 0.2894], ["H", "2i", 0.4621, 0.9118, 0.0874]], "relaxed_in": "r²SCAN+rVV10", "starting_structure": "a measured one from the Crystallography Open Database"}, "values": {"refractive_index_at_long_wavelengths": 1.78, "electronic_permittivity": 3.18, "refractive_index_at_589_nm": 1.82, "refractive_index_at_589_nm_by_polarisation": {"at 21° from a": 1.73, "at 30° from b": 1.79, "at 42° from c": 1.94}, "birefringence_at_long_wavelengths": 0.183, "birefringence_at_589_nm": 0.203, "abbe_number": 28, "onset_of_direct_absorption_at_1_per_μm_eV": 5.42, "onset_above_band_gap_eV": 0.01, "onset_of_direct_absorption_at_10_per_μm_eV": 5.47, "direct_absorption_at_589_nm_per_μm": 0, "efficiency_of_an_ideal_solar_cell_0.5_μm_thick_by_direct_absorption_percent": 0.0}, "ground_state": {"method": "r²SCAN+rVV10", "program": "dft", "energy_above_hull_meV_per_atom": 246, "magnetic_order": "none"}, "notes_on_the_results": {"notes": ["Every transition is moved up by 0.80 eV, which makes the least direct gap 5.42 eV, as in HSE06. That is also its band gap, to within 0.02 eV.", "The transition across r²SCAN+rVV10's least direct gap, at a point near k = (−0.06, 0.14, 0.25), is weak: its Kane energy 2|p|²/m is 0.17 eV, as a mean over polarisations. The first transition at that point whose mean Kane energy is 1 eV or more lies 0.14 eV higher. But absorption is strong just above that gap, so the transition across the least direct gap doesn't describe the edge.", "The polarisations' onsets lie close together: their spread, from where one reaches 1 per μm to where all do, is 0.04 eV.", "Up to 12 eV, the mean ε₂, smoothed by 0.1 eV, has peaks of 7.2 at 6.2 eV, 3.6 at 7.0 eV and 1.6 at 8.5 eV.", "The onsets share the error of HSE06's gap. In our tests on crystals other than halides to which it gave 4 to 6 eV, HSE06 missed 14 measured band gaps by 0.4 eV on average, nearly always too narrow, and 28 edges of absorption by as much, either way."]}, "run_times": {"this_property": ["HSE06 single point with band energies (80 atoms, 12 k-points, bands at 9 k-points): 58 s on 32 vCPUs (AMD EPYC).", "r²SCAN+rVV10 single point with independent-particle optics (80 atoms, 30 k-points, 309 bands, k·p interpolation between the k-points): 68 s on 16 vCPUs (AMD EPYC).", "r²SCAN+rVV10 single point with independent-particle optics (80 atoms, 30 k-points, 1 k-point for the optics, 128 empty bands): 51 s on 16 vCPUs (AMD EPYC).", "Together these used 63 vCPU-minutes."]}}